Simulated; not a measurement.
{"formula": "GdVO4", "space_group": "I4_1/amd", "property": "band gap and magnetic moments under pressure", "method": {"name": "r²SCAN, from cells of slightly less and more volume with the shape and atoms relaxed, at 0 K", "program": "dft", "known_error": "In our tests of r²SCAN on nine mostly stiff crystals without moments, the gap's dE/d ln V was on average 1.0 eV from the measured one and its dE/dP 7 meV per GPa, though a soft crystal's error per GPa can be many times that, and those tests say nothing of a magnet's slopes."}, "notes": ["The remaining notes are on the crystal's structure and ground state.", "In a wide-gap oxide of Ti, V, Nb, Ta, Mo or W, the gap in r²SCAN is typically 0 to 15% below the measured edge of absorption, by our tests.", "r²SCAN can choose the wrong magnetic order, or give one to a crystal that really has none."], "caution": "Some of these results are doubtful; see the notes after them.", "structure": {"origin_choice": 2, "cell": {"a": 7.215, "c": 6.34}, "sites": [["Gd", "4a", 0, 0.75, 0.125], ["V", "4b", 0, 0.25, 0.375], ["O", "16h", 0, 0.0677, 0.2032]], "relaxed_in": "r²SCAN", "starting_structure": "a measured one from the Crystallography Open Database"}, "values": {"gap_slope_with_pressure_meV_per_GPa": 7.6, "gap_slope_with_log_volume_eV": -1.0, "least_direct_gap_slope_with_log_volume_eV": -1.0, "log_moment_slope_with_log_volume": 0.01, "hydrostatic_bulk_modulus_GPa": 132}, "measured": ["Measured: bulk modulus 114.6 GPa (powder, ultrasonic measurements)."], "ground_state": {"method": "r²SCAN", "program": "dft", "energy_above_hull_meV_per_atom": 0, "band_gap_eV": 3.38, "magnetic_order": "antiferromagnetic"}, "notes_on_the_results": {"notes": ["With 2% less and more volume (steps of 0.02 in ln V), and the shape and atoms relaxed, in the same magnetic order, the pressure changes by +2.78 and −2.50 GPa, which is a bulk modulus of 132 GPa. Each 1% of volume changes a by 0.40% and c by 0.20%.", "The r²SCAN gap changes by +21 meV when squeezed and by −19 meV when stretched, so dE/d ln V is −1.00 eV and dE/dP is 7.6 meV per GPa.", "The gap stays direct, so the least direct gap has nearly the same slope.", "The integral of the spin density's size, which is 1.18 μB per atom, changes by −0.03% when squeezed and by +0.03% when stretched, so d ln m/d ln V is 0.01.", "A slope of under 1 eV in the volume is within the method's error, so even its sign is unsure."]}, "run_times": {"this_property": ["r²SCAN relaxation in a fixed cell, 5 runs (12 atoms, 6×6×6 k-mesh, spin-polarised): from 23 s to 52 s (both of those: 3 steps) on 16 vCPUs (AMD EPYC), summing to 2.7 min.", "r²SCAN single point with band energies, 3 runs (12 atoms, 6×6×6 k-mesh, bands at 38 k-points, spin-polarised): 12 to 21 s each on 16 vCPUs, summing to 53 s.", "Together these used 58 vCPU-minutes."]}}